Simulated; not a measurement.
{"formula": "Y3ZnTe", "space_group": "C2/m", "property": "electric field gradients and quadrupole couplings", "method": {"name": "r²SCAN+rVV10", "program": "dft", "known_error": "In our tests on 74 crystals, none a known magnet or with a U, 83 quadrupole couplings lay typically 10% from the measured ones, but small ones can be far off, and in four salts with nearly degenerate d orbitals Fe's Mössbauer splittings were mostly 1.6 to 3 times too large."}, "notes": ["The gradients are for atoms at rest. Vzz is the tensor's principal value of largest size. A coupling is the size of eQVzz/h, for the isotope's tabulated quadrupole moment Q (Stone, IAEA, INDC(NDS)-0833, 2021). A site's number counts its element's sites in the structure's order.", "Spin–orbit coupling is left out, which can move the gradients at and beside Te. In our tests it moved some heavy elements' by next to nothing, and Bi's in Bi₂Se₃ by over half.", "The gradients are those of the magnetic state, whose order, uneven filling of the orbitals or slight distortion can give a site a gradient or an asymmetry that the structure's symmetry forbids. Where it makes a site's atoms differ, the largest is given. An NQR line leaves out the hyperfine field of that order, which would split it.", "The remaining notes are on the crystal's structure and ground state.", "r²SCAN+rVV10 can give a metal moments that are too large, or that the real one lacks, and can choose the wrong order."], "caution": "Some of these results are doubtful; see the notes after them.", "values": {"sites": {"Y1": {"Vzz_1e21_V_per_m2": 1.93, "asymmetry": 0.52}, "Y2": {"Vzz_1e21_V_per_m2": -4.06, "asymmetry": 0.29}, "Y3": {"Vzz_1e21_V_per_m2": 7.06, "asymmetry": 0.25}, "Zn": {"Vzz_1e21_V_per_m2": -3.6, "asymmetry": 0.62, "Vzz_axis": "along c", "isotope": "67Zn", "quadrupole_coupling_size_MHz": 10.6, "highest_NQR_line_MHz": 3.0}, "Te": {"Vzz_1e21_V_per_m2": 6.78, "asymmetry": 0.22}}}, "structure": {"cell": {"a": 22.128, "b": 3.968, "c": 6.215, "beta": 98.74}, "sites": [["Y", "4i", -0.0008, 0, 0.2553], ["Y", "4i", 0.1948, 0, 0.0968], ["Y", "4i", 0.3686, 0, 0.4307], ["Zn", "4i", 0.2329, 0, 0.6075], ["Te", "4i", 0.413, 0, 0.9509]], "relaxed_in": "r²SCAN+rVV10", "starting_structure": "a calculated one from the Alexandria database"}, "ground_state": {"method": "r²SCAN+rVV10", "program": "dft", "energy_above_hull_meV_per_atom": 51, "magnetic_order": "antiferromagnetic", "kind_of_order_is_decided_in_this_method": false}, "notes_on_the_results": {"notes": ["At Y1, Y2, Y3 and Te, a coarser mesh of k-points may change the gradient by up to a quarter, or by 0.04 × 10²¹ V/m² where it is small.", "The remaining notes are on the crystal's structure and ground state.", "The magnetic order is undecided, since the lowest states are too close to rank with confidence."]}, "run_times": {"this_property": ["r²SCAN+rVV10 single point with electric field gradients, 2 runs (20 atoms, spin-polarised): 2.1 min (180 k-points) and 3.3 min (400 k-points) on 16 vCPUs (AMD EPYC)."]}}